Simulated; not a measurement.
{"material": "Bi(0001) on PbO(001) (litharge structure)", "family": "metal films on oxides and halides", "design": {"metal": "Bi(0001)", "substrate": "PbO(001)"}, "interface": "Bi(0001) on PbO(001) (litharge structure)", "metal_structure": "α-arsenic", "model": "A clean film on a clean face, at 0 K. It is strained to a common cell with at least six of its atoms to a layer, and never to a smaller one or a multiple of that, even where the two lattices match, so it usually meets the face at many different sites. The work of adhesion is the work to part them, or twice the metal's surface energy if that is less. The contact angle follows from it by the Young–Dupré equation.", "method": "r²SCAN+rVV10 with PAW, in the DFT code. The learned potential PET-MAD searched for the face's reconstruction and the film's placing, and DFT relaxed the lowest that it found, with the ceramic's lower half held and the film's outer layers rigid. There is no dipole correction. Each material's crystal, the ceramic's surface energy and the metal's were calculated once beforehand, and aren't among this design's timed runs. The crystals are from the DFT code, and a surface energy whose method isn't given above is from the DFT code.", "check_against_measurements": {"summary": "The work of adhesion was compared with published wetting, mostly read at second hand (Harding 1970, Ogino 1973, Li 1992, Gladkikh 2015, and others). Nearly all is of liquid drops, whose works were divided by 0.78, the median ratio of the liquids' measured tensions to the calculated surface energies. On 46 pairs, changes were 0.73 J/m² off, against 0.84 for predicting none, but changes of substrate alone were no better than predicting none, and Fe, Co and Ni on silica came out about 1 J/m² too low. So the least change is supported only for a change of metal. A single contact angle, fitted to all pairs, does better, at 0.60. Pairs that reacted in the laboratory were left out, though some are allowed here, such as Ti on MgO. The angle was not scored, and the height and the barrier are unchecked. Three pairs that were found later, on Y₂O₃ and BaTiO₃, were missed by 0.4 to 0.6 J/m², and leave those figures nearly as they are. Only 16 of the listed crystals were compared, so the rest are unchecked, as are films of Sb, Bi and compounds.", "properties": {"work of adhesion": {"bar": "missed, with an error in a change of 0.73 J/m² where at most 0.45 was allowed, and 73% of signs right where 80% were needed", "least_change_taken_as_resolved": "0.8 J/m²"}}, "failed": {"a work of adhesion's change between two substrates": "an error in a change of 0.68 J/m², against a bar of 0.45 and 0.60 for predicting no change"}}, "warnings": ["There is no spin–orbit coupling, which weakens the bonds of metallic bismuth, and lowers the conduction edge of a compound of lead or bismuth."], "work_of_adhesion_J_per_m2": 0.33, "work_to_part_J_per_m2": 0.33, "work_to_part_before_sides_relax_J_per_m2": 0.33, "work_to_part_by_PET_MAD_J_per_m2": 0.1, "given_back_as_sides_relax_J_per_m2": {"film": 0.0, "ceramic": 0.0}, "contact_angle_degrees": 87, "metal_surface_energy_J_per_m2": 0.31, "ceramic_surface_energy_mean_of_both_faces_J_per_m2": 0.19, "first_layer_above_highest_ceramic_atom_angstrom": 3.03, "first_layer_to_nearest_ceramic_atom": {"Bi–Pb": {"least_angstrom": 3.68, "mean_angstrom": 3.81, "film_atoms": 7, "film_atoms_near_the_least": 7, "near_means_within_angstrom": 0.35}, "Bi–O": {"least_angstrom": 4.23, "mean_angstrom": 4.38, "film_atoms": 7, "film_atoms_near_the_least": 6, "near_means_within_angstrom": 0.35}}, "in_the_top_angstrom_of_a_cell_of_the_bare_face": "1 Pb", "area_angstrom2": 126.7, "film_principal_strains": [0.0163, 0.0059], "angle_as_laid_between_film_shortest_in_plane_bond_and_face_shortest_repeat_degrees": 0.0, "k_mesh": [3, 2, 1], "electron_barrier_with_HSE06_edges_eV": 1.11, "ceramic_HSE06_gap_on_its_mesh_eV": 1.89, "barrier_range_over_the_middle_atoms_eV": 0.03, "barrier_definition": "The bulk's HSE06 conduction edge, lined up on the electrostatic potential at the slab's middle atoms, less the slab's r²SCAN+rVV10 Fermi level. The range is the span of those atoms' line-ups. That span is between single sites of a thin, relaxed slab, and isn't the mean's error. In 173 test designs the innermost atoms alone moved the mean by at most about 0.25 eV.", "crystals": ["PbO is indexed in P4/nmm, with a = 3.979 Å, c = 5.008 Å, as DFT relaxed it. It started from the Crystallography Open Database's entry 9012701, which PET-MAD relaxed first.", "Bi is indexed in R-3m, with a = 4.521 Å, c = 12.034 Å, as DFT relaxed it. It started from the Crystallography Open Database's entry 9009658, which PET-MAD relaxed first."], "structure_relaxed_by_PET_MAD": {"cell_angstrom": [[-7.958, 0.0, 0.0], [-3.979, -15.916, 0.0], [0.0, 0.0, 32.051]], "elements": ["Pb", "Pb", "Pb", "Pb", "Pb", "Pb", "Pb", "Pb", "O", "O", "O", "O", "O", "O", "O", "O", "O", "O", "O", "O", "O", "O", "O", "O", "Pb", "Pb", "Pb", "Pb", "Pb", "Pb", "Pb", "Pb", "Pb", "Pb", "Pb", "Pb", "Pb", "Pb", "Pb", "Pb", "O", "O", "O", "O", "O", "O", "O", "O", "O", "O", "O", "O", "O", "O", "O", "O", "Pb", "Pb", "Pb", "Pb", "Pb", "Pb", "Pb", "Pb", "Bi", "Bi", "Bi", "Bi", "Bi", "Bi", "Bi", "Bi", "Bi", "Bi", "Bi", "Bi", "Bi", "Bi", "Bi", "Bi", "Bi", "Bi", "Bi", "Bi", "Bi", "Bi", "Bi", "Bi", "Bi", "Bi", "Bi", "Bi", "Bi", "Bi", "Bi", "Bi", "Bi", "Bi", "Bi", "Bi", "Bi", "Bi", "Bi", "Bi", "Bi", "Bi"], "positions_angstrom": [[-7.959, -9.946, 5.5], [-7.959, -5.967, 5.5], [-7.959, -1.988, 5.5], [-3.98, -9.946, 5.5], [-3.98, -5.967, 5.5], [-3.98, -1.988, 5.5], [-7.959, -13.925, 5.5], [-3.98, -13.925, 5.5], [-7.96, -11.934, 6.695], [-7.96, -7.955, 6.695], [-7.96, -3.976, 6.695], [-3.981, -11.934, 6.695], [-3.981, -7.955, 6.695], [-3.981, -3.976, 6.695], [-7.96, -15.913, 6.695], [-3.981, -15.913, 6.695], [-5.97, -9.946, 6.697], [-5.97, -5.967, 6.697], [-5.97, -1.988, 6.697], [-9.949, -9.946, 6.697], [-1.992, -5.967, 6.697], [-1.992, -1.988, 6.697], [-5.97, -13.925, 6.697], [-9.949, -13.925, 6.697], [-5.968, -11.937, 7.889], [-5.968, -7.958, 7.889], [-5.968, -3.979, 7.889], [-9.947, -11.937, 7.889], [-1.99, -7.958, 7.889], [-1.99, -3.979, 7.889], [-1.99, 0.0, 7.889], [-5.968, 0.0, 7.889], [-7.938, -9.964, 10.99], [-7.936, -5.985, 10.98], [-7.937, -2.0, 10.971], [-3.954, -9.947, 10.986], [-3.956, -5.973, 10.996], [-3.956, -1.996, 10.998], [-7.935, -13.938, 10.999], [-3.958, -13.929, 10.975], [-7.937, -11.948, 12.187], [-7.938, -7.97, 12.166], [-7.937, -3.989, 12.146], [-3.958, -11.939, 12.157], [-3.956, -7.962, 12.181], [-3.958, -3.984, 12.188], [-7.935, -15.923, 12.194], [-3.959, -15.921, 12.141], [-5.947, -9.955, 12.166], [-5.952, -5.981, 12.17], [-5.954, -1.998, 12.166], [-9.928, -9.958, 12.174], [-1.966, -5.978, 12.171], [-1.964, -1.999, 12.17], [-5.943, -13.933, 12.172], [-9.933, -13.935, 12.168], [-5.936, -11.944, 13.371], [-5.951, -7.969, 13.372], [-5.96, -3.99, 13.367], [-9.936, -11.949, 13.373], [-9.92, -7.971, 13.376], [-1.952, -3.99, 13.369], [-1.948, -0.01, 13.372], [-5.963, -0.011, 13.368], [-7.945, -11.225, 16.808], [-3.966, -8.966, 16.808], [-7.952, -6.677, 16.802], [-7.947, -15.784, 16.831], [-11.929, -13.507, 16.797], [-7.946, -20.322, 16.829], [-11.927, -18.054, 16.806], [-9.289, -13.493, 18.382], [-5.293, -11.238, 18.386], [-9.275, -8.945, 18.383], [-9.291, -18.051, 18.405], [-5.288, -15.775, 18.389], [-5.304, -6.696, 18.379], [-13.248, -20.319, 18.395], [-10.621, -11.255, 20.927], [-6.642, -8.982, 20.927], [-2.663, -6.708, 20.927], [-10.621, -15.802, 20.927], [-6.642, -13.529, 20.927], [-10.621, -20.35, 20.927], [-6.642, -18.076, 20.927], [-7.968, -11.255, 22.54], [-3.99, -8.982, 22.54], [-7.968, -6.708, 22.54], [-7.968, -15.802, 22.54], [-11.947, -13.529, 22.54], [-7.968, -20.35, 22.54], [-11.947, -18.076, 22.54], [-9.295, -13.529, 24.938], [-5.316, -11.255, 24.938], [-9.295, -8.982, 24.938], [-9.295, -18.076, 24.938], [-5.316, -15.802, 24.938], [-5.316, -6.708, 24.938], [-13.274, -20.35, 24.938], [-10.621, -11.255, 26.551], [-6.642, -8.982, 26.551], [-2.663, -6.708, 26.551], [-10.621, -15.802, 26.551], [-6.642, -13.529, 26.551], [-10.621, -20.35, 26.551], [-6.642, -18.076, 26.551]]}, "structure_relaxed_by_DFT": {"cell_angstrom": [[-7.958, 0.0, 0.0], [-3.979, -15.916, 0.0], [0.0, 0.0, 32.051]], "elements": ["Pb", "Pb", "Pb", "Pb", "Pb", "Pb", "Pb", "Pb", "O", "O", "O", "O", "O", "O", "O", "O", "O", "O", "O", "O", "O", "O", "O", "O", "Pb", "Pb", "Pb", "Pb", "Pb", "Pb", "Pb", "Pb", "Pb", "Pb", "Pb", "Pb", "Pb", "Pb", "Pb", "Pb", "O", "O", "O", "O", "O", "O", "O", "O", "O", "O", "O", "O", "O", "O", "O", "O", "Pb", "Pb", "Pb", "Pb", "Pb", "Pb", "Pb", "Pb", "Bi", "Bi", "Bi", "Bi", "Bi", "Bi", "Bi", "Bi", "Bi", "Bi", "Bi", "Bi", "Bi", "Bi", "Bi", "Bi", "Bi", "Bi", "Bi", "Bi", "Bi", "Bi", "Bi", "Bi", "Bi", "Bi", "Bi", "Bi", "Bi", "Bi", "Bi", "Bi", "Bi", "Bi", "Bi", "Bi", "Bi", "Bi", "Bi", "Bi", "Bi", "Bi"], "positions_angstrom": [[-7.959, -9.946, 5.5], [-7.959, -5.967, 5.5], [-7.959, -1.988, 5.5], [-3.98, -9.946, 5.5], [-3.98, -5.967, 5.5], [-3.98, -1.988, 5.5], [-7.959, -13.925, 5.5], [-3.98, -13.925, 5.5], [-7.96, -11.934, 6.695], [-7.96, -7.955, 6.695], [-7.96, -3.976, 6.695], [-3.981, -11.934, 6.695], [-3.981, -7.955, 6.695], [-3.981, -3.976, 6.695], [-7.96, -15.913, 6.695], [-3.981, -15.913, 6.695], [-5.97, -9.946, 6.697], [-5.97, -5.967, 6.697], [-5.97, -1.988, 6.697], [-9.949, -9.946, 6.697], [-1.992, -5.967, 6.697], [-1.992, -1.988, 6.697], [-5.97, -13.925, 6.697], [-9.949, -13.925, 6.697], [-5.968, -11.937, 7.889], [-5.968, -7.958, 7.889], [-5.968, -3.979, 7.889], [-9.947, -11.937, 7.889], [-1.99, -7.958, 7.889], [-1.99, -3.979, 7.889], [-1.99, 0.0, 7.889], [-5.968, 0.0, 7.889], [-7.963, -9.961, 10.575], [-7.956, -5.98, 10.555], [-7.951, -1.992, 10.54], [-3.98, -9.934, 10.564], [-3.986, -5.956, 10.581], [-3.989, -1.986, 10.588], [-7.967, -13.934, 10.586], [-3.974, -13.919, 10.544], [-7.965, -11.946, 11.776], [-7.96, -7.967, 11.744], [-7.953, -3.983, 11.712], [-3.977, -11.93, 11.724], [-3.983, -7.947, 11.759], [-3.986, -3.971, 11.785], [-7.966, -15.918, 11.792], [-3.972, -15.914, 11.702], [-5.968, -9.952, 11.753], [-5.977, -5.97, 11.763], [-5.982, -1.99, 11.766], [-9.953, -9.944, 11.761], [-1.985, -5.963, 11.747], [-1.979, -1.988, 11.734], [-5.96, -13.93, 11.738], [-9.96, -13.926, 11.766], [-5.952, -11.944, 12.935], [-5.978, -7.962, 12.943], [-5.998, -3.98, 12.947], [-9.969, -11.934, 12.946], [-9.945, -7.951, 12.94], [-1.964, -3.972, 12.932], [-1.957, -0.002, 12.929], [-6.003, -0.0, 12.948], [-7.926, -11.204, 16.001], [-3.958, -9.018, 15.977], [-7.946, -6.657, 15.959], [-7.913, -15.783, 16.024], [-11.935, -13.546, 15.939], [-7.918, -20.372, 16.013], [-11.941, -18.055, 15.93], [-9.298, -13.494, 17.55], [-5.276, -11.285, 17.578], [-9.272, -8.928, 17.568], [-9.302, -18.078, 17.543], [-5.258, -15.802, 17.587], [-5.305, -6.738, 17.559], [-13.224, -20.311, 17.583], [-10.623, -11.244, 19.992], [-6.644, -8.97, 19.992], [-2.665, -6.696, 19.992], [-10.623, -15.791, 19.992], [-6.644, -13.517, 19.992], [-10.623, -20.338, 19.992], [-6.644, -18.065, 19.992], [-7.97, -11.244, 21.605], [-3.992, -8.97, 21.605], [-7.97, -6.696, 21.605], [-7.97, -15.791, 21.605], [-11.949, -13.517, 21.605], [-7.97, -20.338, 21.605], [-11.949, -18.065, 21.605], [-9.297, -13.517, 24.004], [-5.318, -11.244, 24.004], [-9.297, -8.97, 24.004], [-9.297, -18.065, 24.004], [-5.318, -15.791, 24.004], [-5.318, -6.696, 24.004], [-13.276, -20.338, 24.004], [-10.623, -11.244, 25.616], [-6.644, -8.97, 25.616], [-2.665, -6.696, 25.616], [-10.623, -15.791, 25.616], [-6.644, -13.517, 25.616], [-10.623, -20.338, 25.616], [-6.644, -18.065, 25.616]]}, "run_times": ["search of a film's placings with PET-MAD (106 atoms): 76 s on 16 vCPUs (AMD EPYC).", "r²SCAN+rVV10 relaxation of a slab, 5 runs (42 to 106 atoms): 45 to 691 s each on 16 vCPUs (AMD EPYC, Intel Xeon).", "r²SCAN+rVV10 relaxation of a joined cell (106 atoms): 472 s on 16 vCPUs (AMD EPYC).", "r²SCAN+rVV10 relaxation of a bare slab, 2 runs (64 atoms): 69 to 122 s each on 16 vCPUs (AMD EPYC, Intel Xeon).", "r²SCAN+rVV10 relaxation of a bare film in the DFT code, 2 runs (42 atoms): 51 to 196 s each on 16 vCPUs (AMD EPYC, Intel Xeon).", "r²SCAN+rVV10 single point of a crystal (4 atoms): 4 s on 16 vCPUs (AMD EPYC).", "HSE06 single point of a crystal (4 atoms): 8 s on 16 vCPUs (AMD EPYC).", "r²SCAN+rVV10 single point of a joined cell (106 atoms): 103 s on 16 vCPUs (AMD EPYC)."]}